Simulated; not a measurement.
{"series": "The ions of Hf(NMe2)(OH)ₙ, in the gas", "what_changes": "the number of OH ligands, n", "about": "These values are gathered from the members' own records, and the series may have further members that aren't given here. A pair of members is compared in the methods that have both. The methods disagree on it if two put it in opposite orders, each by more than any stated margin, and it's otherwise too close to tell if one is within that margin. Signs are counted likewise. A percentage is null where the mean size is within the margin. Agreement between methods doesn't show that they're right.", "quantities": [{"quantity": "the vertical ionisation energy, in eV", "methods_and_checks": ["Single points in PySCF, in a triple-zeta basis with diffuse functions (quadruple zeta for CCSD(T)), on ωB97X-D3(BJ) structures, with a shared spin–orbit shift and, unless the value is vertical, zero-point energy. A member may never have been made. The check that follows covers only the members that are marked as within it. On 24 measured vertical ionisation energies of transition metals' compounds (d⁰ and d¹⁰ halides and oxides, metallocenes and two carbonyls), ωB97M-V is off by a mean of 0.22 eV (2.3%), which passes the limit of 5% that was set beforehand, as do its trends."], "members": [{"member": "Hf(NMe2)", "note": "In the reference determinant of CCSD(T), Hf(NMe2)⁺ at the neutral's structure is a mixture of spins (⟨S²⟩ is 0.48, against 0.00 for a pure singlet), which makes CCSD(T) and B2GP-PLYP-D3(BJ) less sure.", "ωB97M-V": 6.02, "PBE0-D3(BJ)": 6.0, "r²SCAN-D4": 5.97, "B2GP-PLYP-D3(BJ)": 5.98, "CCSD(T)": 6.02}, {"member": "Hf(NMe2)(OH)", "ωB97M-V": 6.49, "PBE0-D3(BJ)": 6.24, "r²SCAN-D4": 6.07, "B2GP-PLYP-D3(BJ)": 6.33, "CCSD(T)": 6.52}, {"member": "Hf(NMe2)(OH)2", "ωB97M-V": 6.12, "PBE0-D3(BJ)": 6.18, "r²SCAN-D4": 6.24, "B2GP-PLYP-D3(BJ)": 6.1, "CCSD(T)": 6.12}, {"member": "Hf(NMe2)(OH)3", "ωB97M-V": 7.99, "PBE0-D3(BJ)": 7.85, "r²SCAN-D4": 7.73, "B2GP-PLYP-D3(BJ)": 8.01, "CCSD(T)": 8.11}], "agreement": {"margin": 0.05, "all methods": {"on_each_member's_sign": {"agree": 4, "disagree": 0}, "on_each_pair's_order": {"agree": 5, "disagree": 1}}, "PBE0-D3(BJ) against ωB97M-V": {"on_each_member's_sign": {"agree": 4, "disagree": 0}, "on_each_pair's_order": {"agree": 6, "disagree": 0}, "mean_difference": -0.0875, "mean_absolute_difference_as_percent_of_the_mean_size": 1.8, "mean_absolute_difference_in_changes_between_members_as_percent_of_their_mean_size": 16.7}, "r²SCAN-D4 against ωB97M-V": {"on_each_member's_sign": {"agree": 4, "disagree": 0}, "on_each_pair's_order": {"agree": 5, "disagree": 1}, "mean_difference": -0.152, "mean_absolute_difference_as_percent_of_the_mean_size": 3.2, "mean_absolute_difference_in_changes_between_members_as_percent_of_their_mean_size": 29.1}, "B2GP-PLYP-D3(BJ) against ωB97M-V": {"on_each_member's_sign": {"agree": 4, "disagree": 0}, "on_each_pair's_order": {"agree": 6, "disagree": 0}, "mean_difference": -0.05, "mean_absolute_difference_as_percent_of_the_mean_size": 0.9, "mean_absolute_difference_in_changes_between_members_as_percent_of_their_mean_size": 8.9}, "CCSD(T) against ωB97M-V": {"on_each_member's_sign": {"agree": 4, "disagree": 0}, "on_each_pair's_order": {"agree": 6, "disagree": 0}, "mean_difference": 0.0375, "mean_absolute_difference_as_percent_of_the_mean_size": 0.6, "mean_absolute_difference_in_changes_between_members_as_percent_of_their_mean_size": 6.2}}}, {"quantity": "the adiabatic ionisation energy, in eV", "methods_and_checks": ["Single points in PySCF, in a triple-zeta basis with diffuse functions (quadruple zeta for CCSD(T)), on ωB97X-D3(BJ) structures, with a shared spin–orbit shift and, unless the value is vertical, zero-point energy. A member may never have been made. Each ion has the lowest form that any start reached. Other isomers weren't searched for, and may lie lower. The check that follows covers only the members that are marked as within it. On 23 measured adiabatic ionisation energies of transition metals' compounds (small oxides, carbonyls, Cp compounds and three monofluorides), ωB97M-V is off by a mean of 0.22 eV (2.9%), which passes the limit of 5% that was set beforehand, as do its trends."], "members": [{"member": "Hf(NMe2)", "note": "In the reference determinant of CCSD(T), Hf(NMe2)⁺ is a mixture of spins (⟨S²⟩ is 0.42, against 0.00 for a pure singlet), which makes CCSD(T) less sure.", "ωB97M-V": 5.9, "PBE0-D3(BJ)": 5.9, "r²SCAN-D4": 5.88, "B2GP-PLYP-D3(BJ)": 5.8, "CCSD(T)": 5.93}, {"member": "Hf(NMe2)(OH)", "ωB97M-V": 6.17, "PBE0-D3(BJ)": 5.9, "r²SCAN-D4": 5.66, "B2GP-PLYP-D3(BJ)": 6.02, "CCSD(T)": 6.24}, {"member": "Hf(NMe2)(OH)2", "ωB97M-V": 5.93, "PBE0-D3(BJ)": 5.97, "r²SCAN-D4": 6.02, "B2GP-PLYP-D3(BJ)": 5.93, "CCSD(T)": 5.98}, {"member": "Hf(NMe2)(OH)3", "ωB97M-V": 7.42, "PBE0-D3(BJ)": 7.3, "r²SCAN-D4": 7.22, "B2GP-PLYP-D3(BJ)": 7.44, "CCSD(T)": 7.51}], "agreement": {"margin": 0.05, "all methods": {"on_each_member's_sign": {"agree": 4, "disagree": 0}, "on_each_pair's_order": {"agree": 3, "disagree": 2, "too_close_to_tell": 1}}, "PBE0-D3(BJ) against ωB97M-V": {"on_each_member's_sign": {"agree": 4, "disagree": 0}, "on_each_pair's_order": {"agree": 3, "disagree": 1, "too_close_to_tell": 2}, "mean_difference": -0.0875, "mean_absolute_difference_as_percent_of_the_mean_size": 1.7, "mean_absolute_difference_in_changes_between_members_as_percent_of_their_mean_size": 21.9}, "r²SCAN-D4 against ωB97M-V": {"on_each_member's_sign": {"agree": 4, "disagree": 0}, "on_each_pair's_order": {"agree": 3, "disagree": 2, "too_close_to_tell": 1}, "mean_difference": -0.16, "mean_absolute_difference_as_percent_of_the_mean_size": 3.2, "mean_absolute_difference_in_changes_between_members_as_percent_of_their_mean_size": 41.2}, "B2GP-PLYP-D3(BJ) against ωB97M-V": {"on_each_member's_sign": {"agree": 4, "disagree": 0}, "on_each_pair's_order": {"agree": 5, "disagree": 0, "too_close_to_tell": 1}, "mean_difference": -0.0575, "mean_absolute_difference_as_percent_of_the_mean_size": 1.1, "mean_absolute_difference_in_changes_between_members_as_percent_of_their_mean_size": 12.7}, "CCSD(T) against ωB97M-V": {"on_each_member's_sign": {"agree": 4, "disagree": 0}, "on_each_pair's_order": {"agree": 5, "disagree": 0, "too_close_to_tell": 1}, "mean_difference": 0.06, "mean_absolute_difference_as_percent_of_the_mean_size": 0.9, "mean_absolute_difference_in_changes_between_members_as_percent_of_their_mean_size": 4.2}}}, {"quantity": "the adiabatic electron affinity, in eV", "methods_and_checks": ["Single points in PySCF, in a triple-zeta basis with diffuse functions (quadruple zeta for CCSD(T)), on ωB97X-D3(BJ) structures, with a shared spin–orbit shift and, unless the value is vertical, zero-point energy. A member may never have been made. Each ion has the lowest form that any start reached. Other isomers weren't searched for, and may lie lower. The check that follows covers only the members that are marked as within it. On 36 measured adiabatic electron affinities of transition metals' compounds (mostly oxides and carbonyls, with only two halides), ωB97M-V is off by a mean of 0.20 eV (9.8%), which passes the limit of 12% that was set beforehand, as do its trends."], "members": [{"member": "Hf(NMe2)", "note": "The lowest form found of Hf(NMe2)⁻ doesn't hold its electron in ωB97M-V."}, {"member": "Hf(NMe2)(OH)", "ωB97M-V": 0.05, "PBE0-D3(BJ)": 0.24, "r²SCAN-D4": 0.44, "B2GP-PLYP-D3(BJ)": 0.06, "CCSD(T)": 0.09}, {"member": "Hf(NMe2)(OH)2", "ωB97M-V": 0.34, "PBE0-D3(BJ)": 0.32, "r²SCAN-D4": 0.25, "B2GP-PLYP-D3(BJ)": 0.37, "CCSD(T)": 0.47}, {"member": "Hf(NMe2)(OH)3", "note": "No form of Hf(NMe2)(OH)3⁻ was found that holds its electron and lies less than 1 eV above Hf(NMe2)(OH)3, in ωB97X-D3(BJ) and without zero-point energy."}], "agreement": {"margin": 0.05, "all methods": {"on_each_member's_sign": {"agree": 1, "disagree": 0, "too_close_to_tell": 1}, "on_each_pair's_order": {"agree": 0, "disagree": 1}}, "PBE0-D3(BJ) against ωB97M-V": {"on_each_member's_sign": {"agree": 1, "disagree": 0, "too_close_to_tell": 1}, "on_each_pair's_order": {"agree": 1, "disagree": 0}, "mean_difference": 0.085, "mean_absolute_difference_as_percent_of_the_mean_size": 53.8, "mean_absolute_difference_in_changes_between_members_as_percent_of_their_mean_size": 72.4}, "r²SCAN-D4 against ωB97M-V": {"on_each_member's_sign": {"agree": 1, "disagree": 0, "too_close_to_tell": 1}, "on_each_pair's_order": {"agree": 0, "disagree": 1}, "mean_difference": 0.15, "mean_absolute_difference_as_percent_of_the_mean_size": 123.1, "mean_absolute_difference_in_changes_between_members_as_percent_of_their_mean_size": 165.5}, "B2GP-PLYP-D3(BJ) against ωB97M-V": {"on_each_member's_sign": {"agree": 1, "disagree": 0, "too_close_to_tell": 1}, "on_each_pair's_order": {"agree": 1, "disagree": 0}, "mean_difference": 0.02, "mean_absolute_difference_as_percent_of_the_mean_size": 10.3, "mean_absolute_difference_in_changes_between_members_as_percent_of_their_mean_size": 6.9}, "CCSD(T) against ωB97M-V": {"on_each_member's_sign": {"agree": 1, "disagree": 0, "too_close_to_tell": 1}, "on_each_pair's_order": {"agree": 1, "disagree": 0}, "mean_difference": 0.085, "mean_absolute_difference_as_percent_of_the_mean_size": 43.6, "mean_absolute_difference_in_changes_between_members_as_percent_of_their_mean_size": 31.0}}}, {"quantity": "the peak of the total cross section for ionisation by electrons, in Å²", "methods_and_checks": ["The binary-encounter-Bethe (BEB) model, on PySCF's Hartree–Fock orbitals with its threshold moved to DFT's ionisation energy, or on G₀W₀'s levels from ωB97X-D3(BJ). Both have core potentials beyond Ne. On 1 measured peak cross section of a transition metal's compound, BEB on Hartree–Fock's levels is off by 0.30 Å² (2.0%), but that is too few to judge."], "members": [{"member": "Hf(NMe2)", "BEB on Hartree–Fock's levels": 14.5, "BEB on G₀W₀'s levels": 15.9}, {"member": "Hf(NMe2)(OH)", "BEB on Hartree–Fock's levels": 14.7, "BEB on G₀W₀'s levels": 16.7}, {"member": "Hf(NMe2)(OH)2", "BEB on Hartree–Fock's levels": 16.0, "BEB on G₀W₀'s levels": 18.4}, {"member": "Hf(NMe2)(OH)3", "BEB on Hartree–Fock's levels": 17.0, "BEB on G₀W₀'s levels": 19.7}], "agreement": {"BEB on G₀W₀'s levels against BEB on Hartree–Fock's levels": {"on_each_member's_sign": {"agree": 4, "disagree": 0}, "on_each_pair's_order": {"agree": 6, "disagree": 0}, "mean_difference": 2.12, "mean_absolute_difference_as_percent_of_the_mean_size": 13.7, "mean_absolute_difference_in_changes_between_members_as_percent_of_their_mean_size": 48.9}}}, {"quantity": "the mean static electronic polarisability, in Å³", "methods_and_checks": ["ωB97M-V without its VV10 term, in PySCF, with all electrons in x2c-TZVPPall and diffuse functions. The polarisability is the electronic part alone, from the dipole in small static fields. The check that follows covers only the members that are marked as within it. On 16 measured polarisabilities (of hydrides, halides, three metallocenes and OsO4), ωB97M-V is off by a mean of 0.31 Å³ (3.6%), which passes the limit of 6% that was set beforehand, as do its trends."], "members": [{"member": "Hf(NMe2)", "ωB97M-V": 18.8}, {"member": "Hf(NMe2)(OH)", "ωB97M-V": 17.0}, {"member": "Hf(NMe2)(OH)2", "ωB97M-V": 14.5}, {"member": "Hf(NMe2)(OH)3", "ωB97M-V": 13.0}]}]}